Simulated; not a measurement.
{"formula": "KNaReH9", "space_group": "Pnma", "property": "shifts of the vibrations at Γ with pressure", "method": {"name": "harmonic modes at Γ, from force constants by perturbation theory in r²SCAN, in cells with 2% less and more volume, with the shape and atoms relaxed", "program": "The DFT code, with our own scripts for the modes and their slopes", "known_error": "In our tests on 14 insulators without moments, half of 62 measured slopes, all under 10 cm⁻¹ per GPa, were met within 0.4, and nine in ten within 1.1."}, "notes": ["A Grüneisen parameter is −d ln ν/d ln V, and a slope is that times the frequency over the bulk modulus, both at zero pressure and 0 K.", "Under 50 cm⁻¹ neither a Grüneisen parameter nor a slope counts as a value, since a small error in the forces can change them much.", "In our tests, two codes' Grüneisen parameters differed by up to 0.15 for lines above 170 cm⁻¹, and mostly by up to 0.4 for those from 90 to 150, and none under 90 was compared. For a line near 90 cm⁻¹ that pressure softens fast, they were −5.9 and −4.4.", "Polar modes are taken at their transverse frequencies.", "The values leave out spin–orbit coupling.", "The remaining notes are on the crystal's structure and ground state.", "The gap in r²SCAN is typically 20 to 30% too narrow, by our tests.", "With spin–orbit coupling a gap in r²SCAN is usually too narrow, so it needn't be nearer the real one than the gap without."], "structure": {"cell": {"a": 9.122, "b": 5.386, "c": 10.078}, "sites": [["K", "4c", 0.0313, 0.25, 0.1734], ["Na", "4c", 0.1337, 0.25, 0.5748], ["Re", "4c", 0.2698, 0.25, 0.8826], ["H", "4c", 0.088, 0.25, 0.8667], ["H", "4c", 0.3383, 0.25, 0.0372], ["H", "4c", 0.3752, 0.25, 0.7484], ["H", "8d", 0.0973, 0.5299, 0.394], ["H", "8d", 0.1909, 0.0212, 0.9737], ["H", "8d", 0.2172, 0.0283, 0.7732]], "relaxed_in": "r²SCAN", "starting_structure": "a calculated one from the Materials Project"}, "values": {"highest_mode_slope_cm-1_per_GPa": 10.3, "highest_mode_gruneisen_parameter": 0.12, "least_gruneisen_parameter_of_modes_from_50_cm-1": 0.11, "modes": [{"frequency_cm-1": 48, "symmetry": "Ag", "allowed_in": "Raman", "gruneisen_parameter": null, "slope_cm-1_per_GPa": null, "kinetic_energy_and_motion": "Re 80%; shifts ReH₉ groups"}, {"frequency_cm-1": 57, "symmetry": "Au", "allowed_in": "neither Raman nor infrared", "gruneisen_parameter": 1.9, "slope_cm-1_per_GPa": 4.7, "kinetic_energy_and_motion": "Re 91%; shifts ReH₉ groups"}, {"frequency_cm-1": 57, "symmetry": "B3g", "allowed_in": "Raman", "gruneisen_parameter": 1.9, "slope_cm-1_per_GPa": 4.8, "kinetic_energy_and_motion": "Re 93%; shifts ReH₉ groups"}, {"frequency_cm-1": 58, "symmetry": "B1g", "allowed_in": "Raman", "gruneisen_parameter": 1.5, "slope_cm-1_per_GPa": 3.6, "kinetic_energy_and_motion": "Re 85%; shifts ReH₉ groups"}, {"frequency_cm-1": 62, "symmetry": "B1u", "allowed_in": "infrared", "gruneisen_parameter": 1.1, "slope_cm-1_per_GPa": 2.9, "kinetic_energy_and_motion": "Re 75%; shifts ReH₉ groups"}, {"frequency_cm-1": 63, "symmetry": "Ag", "allowed_in": "Raman", "gruneisen_parameter": 1.1, "slope_cm-1_per_GPa": 2.8, "kinetic_energy_and_motion": "Re 73%, K 20%; shifts ReH₉ groups"}, {"frequency_cm-1": 77, "symmetry": "B2g", "allowed_in": "Raman", "gruneisen_parameter": 1.5, "slope_cm-1_per_GPa": 5.0, "kinetic_energy_and_motion": "Re 77%, K 16%; shifts ReH₉ groups"}, {"frequency_cm-1": 81, "symmetry": "B3u", "allowed_in": "infrared", "gruneisen_parameter": 1.5, "slope_cm-1_per_GPa": 5.1, "kinetic_energy_and_motion": "Re 85%; shifts ReH₉ groups"}, {"frequency_cm-1": 86, "symmetry": "B3u", "allowed_in": "infrared", "gruneisen_parameter": 1.9, "slope_cm-1_per_GPa": 7.0, "kinetic_energy_and_motion": "K 87%"}, {"frequency_cm-1": 93, "symmetry": "B2g", "allowed_in": "Raman", "gruneisen_parameter": 1.5, "slope_cm-1_per_GPa": 5.9, "kinetic_energy_and_motion": "Re 93%; shifts ReH₉ groups"}, {"frequency_cm-1": 99, "symmetry": "Ag", "allowed_in": "Raman", "gruneisen_parameter": 2.4, "slope_cm-1_per_GPa": 10.2, "kinetic_energy_and_motion": "K 73%, Re 20%"}, {"frequency_cm-1": 100, "symmetry": "Au", "allowed_in": "neither Raman nor infrared", "gruneisen_parameter": 2.5, "slope_cm-1_per_GPa": 10.5, "kinetic_energy_and_motion": "K 97%"}, {"frequency_cm-1": 103, "symmetry": "B1u", "allowed_in": "infrared", "gruneisen_parameter": 2.2, "slope_cm-1_per_GPa": 9.7, "kinetic_energy_and_motion": "K 70%, Na 18%"}, {"frequency_cm-1": 104, "symmetry": "B2g", "allowed_in": "Raman", "gruneisen_parameter": 2.5, "slope_cm-1_per_GPa": 10.9, "kinetic_energy_and_motion": "K 68%, Re 16%"}, {"frequency_cm-1": 105, "symmetry": "B3g", "allowed_in": "Raman", "gruneisen_parameter": 2.3, "slope_cm-1_per_GPa": 10.2, "kinetic_energy_and_motion": "K 92%"}, {"frequency_cm-1": 105, "symmetry": "Ag", "allowed_in": "Raman", "gruneisen_parameter": 1.8, "slope_cm-1_per_GPa": 8.2, "kinetic_energy_and_motion": "K 65%, Na 23%"}, {"frequency_cm-1": 105, "symmetry": "B1g", "allowed_in": "Raman", "gruneisen_parameter": 2.4, "slope_cm-1_per_GPa": 10.6, "kinetic_energy_and_motion": "K 78%"}, {"frequency_cm-1": 106, "symmetry": "B3u", "allowed_in": "infrared", "gruneisen_parameter": 2.4, "slope_cm-1_per_GPa": 11.1, "kinetic_energy_and_motion": "K 73%, Re 17%"}, {"frequency_cm-1": 111, "symmetry": "B2u", "allowed_in": "infrared", "gruneisen_parameter": 2.4, "slope_cm-1_per_GPa": 11.4, "kinetic_energy_and_motion": "K 84%, Re 16%"}, {"frequency_cm-1": 113, "symmetry": "B1u", "allowed_in": "infrared", "gruneisen_parameter": 1.9, "slope_cm-1_per_GPa": 9.2, "kinetic_energy_and_motion": "K 54%, Re 26%, Na 17%"}, {"frequency_cm-1": 120, "symmetry": "B2g", "allowed_in": "Raman", "gruneisen_parameter": 1.5, "slope_cm-1_per_GPa": 7.7, "kinetic_energy_and_motion": "K 88%"}, {"frequency_cm-1": 126, "symmetry": "B3u", "allowed_in": "infrared", "gruneisen_parameter": 1.8, "slope_cm-1_per_GPa": 9.8, "kinetic_energy_and_motion": "Na 83%"}, {"frequency_cm-1": 127, "symmetry": "Au", "allowed_in": "neither Raman nor infrared", "gruneisen_parameter": 1.9, "slope_cm-1_per_GPa": 10.3, "kinetic_energy_and_motion": "Na 91%"}, {"frequency_cm-1": 131, "symmetry": "B2g", "allowed_in": "Raman", "gruneisen_parameter": 1.5, "slope_cm-1_per_GPa": 8.4, "kinetic_energy_and_motion": "Na 94%"}, {"frequency_cm-1": 131, "symmetry": "B2u", "allowed_in": "infrared", "gruneisen_parameter": 1.9, "slope_cm-1_per_GPa": 10.5, "kinetic_energy_and_motion": "Na 89%"}, {"frequency_cm-1": 132, "symmetry": "B3g", "allowed_in": "Raman", "gruneisen_parameter": 1.8, "slope_cm-1_per_GPa": 10.1, "kinetic_energy_and_motion": "Na 86%"}, {"frequency_cm-1": 139, "symmetry": "Ag", "allowed_in": "Raman", "gruneisen_parameter": 2.0, "slope_cm-1_per_GPa": 12.1, "kinetic_energy_and_motion": "Na 81%"}, {"frequency_cm-1": 141, "symmetry": "B1u", "allowed_in": "infrared", "gruneisen_parameter": 2.0, "slope_cm-1_per_GPa": 12.0, "kinetic_energy_and_motion": "Na 68%, K 25%"}, {"frequency_cm-1": 142, "symmetry": "Ag", "allowed_in": "Raman", "gruneisen_parameter": 1.8, "slope_cm-1_per_GPa": 10.6, "kinetic_energy_and_motion": "Na 77%, K 19%"}, {"frequency_cm-1": 142, "symmetry": "B1g", "allowed_in": "Raman", "gruneisen_parameter": 1.9, "slope_cm-1_per_GPa": 11.3, "kinetic_energy_and_motion": "Na 89%"}, {"frequency_cm-1": 155, "symmetry": "B1u", "allowed_in": "infrared", "gruneisen_parameter": 1.3, "slope_cm-1_per_GPa": 8.6, "kinetic_energy_and_motion": "Na 69%, K 24%"}, {"frequency_cm-1": 166, "symmetry": "B2g", "allowed_in": "Raman", "gruneisen_parameter": 1.4, "slope_cm-1_per_GPa": 9.6, "kinetic_energy_and_motion": "Na 74%, K 23%"}, {"frequency_cm-1": 171, "symmetry": "B3u", "allowed_in": "infrared", "gruneisen_parameter": 1.13, "slope_cm-1_per_GPa": 8.3, "kinetic_energy_and_motion": "Na 81%"}, {"frequency_cm-1": 255, "symmetry": "B2g", "allowed_in": "Raman", "gruneisen_parameter": 2.07, "slope_cm-1_per_GPa": 22.4, "kinetic_energy_and_motion": "H 95%; turns ReH₉ groups"}, {"frequency_cm-1": 256, "symmetry": "B1u", "allowed_in": "infrared", "gruneisen_parameter": 2.11, "slope_cm-1_per_GPa": 23.0, "kinetic_energy_and_motion": "H 94%; turns ReH₉ groups"}, {"frequency_cm-1": 265, "symmetry": "B3u", "allowed_in": "infrared", "gruneisen_parameter": 2.07, "slope_cm-1_per_GPa": 23.5, "kinetic_energy_and_motion": "H 95%; turns ReH₉ groups"}, {"frequency_cm-1": 267, "symmetry": "Ag", "allowed_in": "Raman", "gruneisen_parameter": 2.1, "slope_cm-1_per_GPa": 23.9, "kinetic_energy_and_motion": "H 94%; turns ReH₉ groups"}, {"frequency_cm-1": 302, "symmetry": "B2u", "allowed_in": "infrared", "gruneisen_parameter": 2.04, "slope_cm-1_per_GPa": 26.3, "kinetic_energy_and_motion": "H 99%; turns ReH₉ groups"}, {"frequency_cm-1": 303, "symmetry": "Au", "allowed_in": "neither Raman nor infrared", "gruneisen_parameter": 2.08, "slope_cm-1_per_GPa": 26.9, "kinetic_energy_and_motion": "H 99%; turns ReH₉ groups"}, {"frequency_cm-1": 304, "symmetry": "B1g", "allowed_in": "Raman", "gruneisen_parameter": 2.05, "slope_cm-1_per_GPa": 26.6, "kinetic_energy_and_motion": "H 100%; turns ReH₉ groups"}, {"frequency_cm-1": 311, "symmetry": "B3g", "allowed_in": "Raman", "gruneisen_parameter": 2.04, "slope_cm-1_per_GPa": 27.0, "kinetic_energy_and_motion": "H 95%; turns ReH₉ groups"}, {"frequency_cm-1": 350, "symmetry": "B1g", "allowed_in": "Raman", "gruneisen_parameter": 1.94, "slope_cm-1_per_GPa": 29.0, "kinetic_energy_and_motion": "H 99%; turns ReH₉ groups"}, {"frequency_cm-1": 351, "symmetry": "B3g", "allowed_in": "Raman", "gruneisen_parameter": 1.92, "slope_cm-1_per_GPa": 28.7, "kinetic_energy_and_motion": "H 100%; turns ReH₉ groups"}, {"frequency_cm-1": 352, "symmetry": "B2u", "allowed_in": "infrared", "gruneisen_parameter": 1.93, "slope_cm-1_per_GPa": 29.0, "kinetic_energy_and_motion": "H 99%; turns ReH₉ groups"}, {"frequency_cm-1": 353, "symmetry": "Au", "allowed_in": "neither Raman nor infrared", "gruneisen_parameter": 1.92, "slope_cm-1_per_GPa": 28.8, "kinetic_energy_and_motion": "H 99%; turns ReH₉ groups"}, {"frequency_cm-1": 376, "symmetry": "B2g", "allowed_in": "Raman", "gruneisen_parameter": 0.83, "slope_cm-1_per_GPa": 13.3, "kinetic_energy_and_motion": "H 98%; bends ReH₉ groups"}, {"frequency_cm-1": 377, "symmetry": "B3u", "allowed_in": "infrared", "gruneisen_parameter": 0.77, "slope_cm-1_per_GPa": 12.4, "kinetic_energy_and_motion": "H 97%; bends ReH₉ groups"}, {"frequency_cm-1": 377, "symmetry": "Ag", "allowed_in": "Raman", "gruneisen_parameter": 0.74, "slope_cm-1_per_GPa": 11.9, "kinetic_energy_and_motion": "H 99%; bends ReH₉ groups"}, {"frequency_cm-1": 383, "symmetry": "B1u", "allowed_in": "infrared", "gruneisen_parameter": 0.84, "slope_cm-1_per_GPa": 13.8, "kinetic_energy_and_motion": "H 98%; bends ReH₉ groups"}, {"frequency_cm-1": 500, "symmetry": "Ag", "allowed_in": "Raman", "gruneisen_parameter": 0.58, "slope_cm-1_per_GPa": 12.4, "kinetic_energy_and_motion": "H 100%; bends ReH₉ groups"}, {"frequency_cm-1": 503, "symmetry": "B3u", "allowed_in": "infrared", "gruneisen_parameter": 0.63, "slope_cm-1_per_GPa": 13.5, "kinetic_energy_and_motion": "H 99%; bends ReH₉ groups"}, {"frequency_cm-1": 509, "symmetry": "B2g", "allowed_in": "Raman", "gruneisen_parameter": 0.58, "slope_cm-1_per_GPa": 12.5, "kinetic_energy_and_motion": "H 99%; bends ReH₉ groups"}, {"frequency_cm-1": 513, "symmetry": "B1u", "allowed_in": "infrared", "gruneisen_parameter": 0.56, "slope_cm-1_per_GPa": 12.2, "kinetic_energy_and_motion": "H 99%; bends ReH₉ groups"}, {"frequency_cm-1": 765, "symmetry": "Au", "allowed_in": "neither Raman nor infrared", "gruneisen_parameter": 0.29, "slope_cm-1_per_GPa": 9.5, "kinetic_energy_and_motion": "H 98%; bends ReH₉ groups"}, {"frequency_cm-1": 766, "symmetry": "B3g", "allowed_in": "Raman", "gruneisen_parameter": 0.3, "slope_cm-1_per_GPa": 9.9, "kinetic_energy_and_motion": "H 98%; bends ReH₉ groups"}, {"frequency_cm-1": 768, "symmetry": "B2u", "allowed_in": "infrared", "gruneisen_parameter": 0.31, "slope_cm-1_per_GPa": 10.3, "kinetic_energy_and_motion": "H 98%; bends ReH₉ groups"}, {"frequency_cm-1": 774, "symmetry": "B1g", "allowed_in": "Raman", "gruneisen_parameter": 0.28, "slope_cm-1_per_GPa": 9.3, "kinetic_energy_and_motion": "H 98%; bends ReH₉ groups"}, {"frequency_cm-1": 778, "symmetry": "B1u", "allowed_in": "infrared", "gruneisen_parameter": 0.32, "slope_cm-1_per_GPa": 10.7, "kinetic_energy_and_motion": "H 98%; bends ReH₉ groups"}, {"frequency_cm-1": 784, "symmetry": "B3u", "allowed_in": "infrared", "gruneisen_parameter": 0.36, "slope_cm-1_per_GPa": 12.2, "kinetic_energy_and_motion": "H 98%; bends ReH₉ groups"}, {"frequency_cm-1": 785, "symmetry": "Ag", "allowed_in": "Raman", "gruneisen_parameter": 0.35, "slope_cm-1_per_GPa": 11.7, "kinetic_energy_and_motion": "H 98%; bends ReH₉ groups"}, {"frequency_cm-1": 790, "symmetry": "Ag", "allowed_in": "Raman", "gruneisen_parameter": 0.35, "slope_cm-1_per_GPa": 11.9, "kinetic_energy_and_motion": "H 98%; bends ReH₉ groups"}, {"frequency_cm-1": 801, "symmetry": "B2g", "allowed_in": "Raman", "gruneisen_parameter": 0.33, "slope_cm-1_per_GPa": 11.3, "kinetic_energy_and_motion": "H 98%; bends ReH₉ groups"}, {"frequency_cm-1": 803, "symmetry": "B1u", "allowed_in": "infrared", "gruneisen_parameter": 0.4, "slope_cm-1_per_GPa": 13.8, "kinetic_energy_and_motion": "H 98%; bends ReH₉ groups"}, {"frequency_cm-1": 803, "symmetry": "B3u", "allowed_in": "infrared", "gruneisen_parameter": 0.36, "slope_cm-1_per_GPa": 12.3, "kinetic_energy_and_motion": "H 98%; bends ReH₉ groups"}, {"frequency_cm-1": 815, "symmetry": "B2g", "allowed_in": "Raman", "gruneisen_parameter": 0.38, "slope_cm-1_per_GPa": 13.4, "kinetic_energy_and_motion": "H 98%; bends ReH₉ groups"}, {"frequency_cm-1": 830, "symmetry": "Au", "allowed_in": "neither Raman nor infrared", "gruneisen_parameter": 0.36, "slope_cm-1_per_GPa": 12.9, "kinetic_energy_and_motion": "H 100%; bends ReH₉ groups"}, {"frequency_cm-1": 833, "symmetry": "B2u", "allowed_in": "infrared", "gruneisen_parameter": 0.38, "slope_cm-1_per_GPa": 13.3, "kinetic_energy_and_motion": "H 100%; bends ReH₉ groups"}, {"frequency_cm-1": 834, "symmetry": "B1g", "allowed_in": "Raman", "gruneisen_parameter": 0.37, "slope_cm-1_per_GPa": 13.2, "kinetic_energy_and_motion": "H 100%; bends ReH₉ groups"}, {"frequency_cm-1": 835, "symmetry": "B3g", "allowed_in": "Raman", "gruneisen_parameter": 0.38, "slope_cm-1_per_GPa": 13.5, "kinetic_energy_and_motion": "H 100%; bends ReH₉ groups"}, {"frequency_cm-1": 849, "symmetry": "B2u", "allowed_in": "infrared", "gruneisen_parameter": 0.27, "slope_cm-1_per_GPa": 9.9, "kinetic_energy_and_motion": "H 100%; bends ReH₉ groups"}, {"frequency_cm-1": 849, "symmetry": "Au", "allowed_in": "neither Raman nor infrared", "gruneisen_parameter": 0.27, "slope_cm-1_per_GPa": 9.9, "kinetic_energy_and_motion": "H 100%; bends ReH₉ groups"}, {"frequency_cm-1": 850, "symmetry": "B3g", "allowed_in": "Raman", "gruneisen_parameter": 0.27, "slope_cm-1_per_GPa": 10.0, "kinetic_energy_and_motion": "H 100%; bends ReH₉ groups"}, {"frequency_cm-1": 851, "symmetry": "B1g", "allowed_in": "Raman", "gruneisen_parameter": 0.28, "slope_cm-1_per_GPa": 10.2, "kinetic_energy_and_motion": "H 100%; bends ReH₉ groups"}, {"frequency_cm-1": 882, "symmetry": "B2u", "allowed_in": "infrared", "gruneisen_parameter": 0.29, "slope_cm-1_per_GPa": 10.9, "kinetic_energy_and_motion": "H 100%; bends ReH₉ groups"}, {"frequency_cm-1": 883, "symmetry": "B3g", "allowed_in": "Raman", "gruneisen_parameter": 0.3, "slope_cm-1_per_GPa": 11.1, "kinetic_energy_and_motion": "H 100%; bends ReH₉ groups"}, {"frequency_cm-1": 883, "symmetry": "B1g", "allowed_in": "Raman", "gruneisen_parameter": 0.3, "slope_cm-1_per_GPa": 11.1, "kinetic_energy_and_motion": "H 100%; bends ReH₉ groups"}, {"frequency_cm-1": 883, "symmetry": "Au", "allowed_in": "neither Raman nor infrared", "gruneisen_parameter": 0.3, "slope_cm-1_per_GPa": 11.1, "kinetic_energy_and_motion": "H 100%; bends ReH₉ groups"}, {"frequency_cm-1": 959, "symmetry": "Au", "allowed_in": "neither Raman nor infrared", "gruneisen_parameter": 0.26, "slope_cm-1_per_GPa": 10.7, "kinetic_energy_and_motion": "H 100%; bends ReH₉ groups"}, {"frequency_cm-1": 960, "symmetry": "B3g", "allowed_in": "Raman", "gruneisen_parameter": 0.26, "slope_cm-1_per_GPa": 10.8, "kinetic_energy_and_motion": "H 100%; bends ReH₉ groups"}, {"frequency_cm-1": 960, "symmetry": "B2u", "allowed_in": "infrared", "gruneisen_parameter": 0.26, "slope_cm-1_per_GPa": 10.6, "kinetic_energy_and_motion": "H 100%; bends ReH₉ groups"}, {"frequency_cm-1": 962, "symmetry": "B1g", "allowed_in": "Raman", "gruneisen_parameter": 0.27, "slope_cm-1_per_GPa": 11.2, "kinetic_energy_and_motion": "H 100%; bends ReH₉ groups"}, {"frequency_cm-1": 971, "symmetry": "B1u", "allowed_in": "infrared", "gruneisen_parameter": 0.21, "slope_cm-1_per_GPa": 8.7, "kinetic_energy_and_motion": "H 100%; bends ReH₉ groups"}, {"frequency_cm-1": 974, "symmetry": "B2g", "allowed_in": "Raman", "gruneisen_parameter": 0.22, "slope_cm-1_per_GPa": 9.2, "kinetic_energy_and_motion": "H 100%; bends ReH₉ groups"}, {"frequency_cm-1": 976, "symmetry": "B3u", "allowed_in": "infrared", "gruneisen_parameter": 0.22, "slope_cm-1_per_GPa": 9.3, "kinetic_energy_and_motion": "H 100%; bends ReH₉ groups"}, {"frequency_cm-1": 977, "symmetry": "Ag", "allowed_in": "Raman", "gruneisen_parameter": 0.23, "slope_cm-1_per_GPa": 9.4, "kinetic_energy_and_motion": "H 100%; bends ReH₉ groups"}, {"frequency_cm-1": 1026, "symmetry": "B3u", "allowed_in": "infrared", "gruneisen_parameter": 0.15, "slope_cm-1_per_GPa": 6.4, "kinetic_energy_and_motion": "H 100%; bends ReH₉ groups"}, {"frequency_cm-1": 1029, "symmetry": "B2g", "allowed_in": "Raman", "gruneisen_parameter": 0.16, "slope_cm-1_per_GPa": 6.8, "kinetic_energy_and_motion": "H 100%; bends ReH₉ groups"}, {"frequency_cm-1": 1029, "symmetry": "B1u", "allowed_in": "infrared", "gruneisen_parameter": 0.15, "slope_cm-1_per_GPa": 6.6, "kinetic_energy_and_motion": "H 100%; bends ReH₉ groups"}, {"frequency_cm-1": 1030, "symmetry": "Ag", "allowed_in": "Raman", "gruneisen_parameter": 0.16, "slope_cm-1_per_GPa": 7.0, "kinetic_energy_and_motion": "H 100%; bends ReH₉ groups"}, {"frequency_cm-1": 1033, "symmetry": "B3u", "allowed_in": "infrared", "gruneisen_parameter": 0.2, "slope_cm-1_per_GPa": 8.6, "kinetic_energy_and_motion": "H 100%; bends ReH₉ groups"}, {"frequency_cm-1": 1035, "symmetry": "Ag", "allowed_in": "Raman", "gruneisen_parameter": 0.2, "slope_cm-1_per_GPa": 9.0, "kinetic_energy_and_motion": "H 100%; bends ReH₉ groups"}, {"frequency_cm-1": 1035, "symmetry": "B1u", "allowed_in": "infrared", "gruneisen_parameter": 0.21, "slope_cm-1_per_GPa": 9.2, "kinetic_energy_and_motion": "H 100%; bends ReH₉ groups"}, {"frequency_cm-1": 1036, "symmetry": "B2g", "allowed_in": "Raman", "gruneisen_parameter": 0.21, "slope_cm-1_per_GPa": 9.1, "kinetic_energy_and_motion": "H 100%; bends ReH₉ groups"}, {"frequency_cm-1": 1050, "symmetry": "B3u", "allowed_in": "infrared", "gruneisen_parameter": 0.21, "slope_cm-1_per_GPa": 9.6, "kinetic_energy_and_motion": "H 100%; bends ReH₉ groups"}, {"frequency_cm-1": 1051, "symmetry": "Ag", "allowed_in": "Raman", "gruneisen_parameter": 0.22, "slope_cm-1_per_GPa": 9.7, "kinetic_energy_and_motion": "H 100%; bends ReH₉ groups"}, {"frequency_cm-1": 1052, "symmetry": "B2g", "allowed_in": "Raman", "gruneisen_parameter": 0.22, "slope_cm-1_per_GPa": 9.7, "kinetic_energy_and_motion": "H 100%; bends ReH₉ groups"}, {"frequency_cm-1": 1052, "symmetry": "B1u", "allowed_in": "infrared", "gruneisen_parameter": 0.21, "slope_cm-1_per_GPa": 9.6, "kinetic_energy_and_motion": "H 100%; bends ReH₉ groups"}, {"frequency_cm-1": 1059, "symmetry": "B2u", "allowed_in": "infrared", "gruneisen_parameter": 0.18, "slope_cm-1_per_GPa": 8.2, "kinetic_energy_and_motion": "H 100%; bends ReH₉ groups"}, {"frequency_cm-1": 1060, "symmetry": "Au", "allowed_in": "neither Raman nor infrared", "gruneisen_parameter": 0.19, "slope_cm-1_per_GPa": 8.6, "kinetic_energy_and_motion": "H 100%; bends ReH₉ groups"}, {"frequency_cm-1": 1060, "symmetry": "B3g", "allowed_in": "Raman", "gruneisen_parameter": 0.19, "slope_cm-1_per_GPa": 8.4, "kinetic_energy_and_motion": "H 100%; bends ReH₉ groups"}, {"frequency_cm-1": 1060, "symmetry": "B1g", "allowed_in": "Raman", "gruneisen_parameter": 0.18, "slope_cm-1_per_GPa": 8.3, "kinetic_energy_and_motion": "H 100%; bends ReH₉ groups"}, {"frequency_cm-1": 1066, "symmetry": "B2u", "allowed_in": "infrared", "gruneisen_parameter": 0.2, "slope_cm-1_per_GPa": 9.0, "kinetic_energy_and_motion": "H 100%; bends ReH₉ groups"}, {"frequency_cm-1": 1067, "symmetry": "B1g", "allowed_in": "Raman", "gruneisen_parameter": 0.2, "slope_cm-1_per_GPa": 9.2, "kinetic_energy_and_motion": "H 100%; bends ReH₉ groups"}, {"frequency_cm-1": 1068, "symmetry": "Au", "allowed_in": "neither Raman nor infrared", "gruneisen_parameter": 0.2, "slope_cm-1_per_GPa": 8.9, "kinetic_energy_and_motion": "H 100%; bends ReH₉ groups"}, {"frequency_cm-1": 1070, "symmetry": "B3g", "allowed_in": "Raman", "gruneisen_parameter": 0.2, "slope_cm-1_per_GPa": 9.2, "kinetic_energy_and_motion": "H 100%; bends ReH₉ groups"}, {"frequency_cm-1": 1876, "symmetry": "B2u", "allowed_in": "infrared", "gruneisen_parameter": 0.21, "slope_cm-1_per_GPa": 16.7, "kinetic_energy_and_motion": "H 98%; stretches Re–H antisymmetrically"}, {"frequency_cm-1": 1879, "symmetry": "Au", "allowed_in": "neither Raman nor infrared", "gruneisen_parameter": 0.22, "slope_cm-1_per_GPa": 17.4, "kinetic_energy_and_motion": "H 98%; stretches Re–H antisymmetrically"}, {"frequency_cm-1": 1884, "symmetry": "B3g", "allowed_in": "Raman", "gruneisen_parameter": 0.21, "slope_cm-1_per_GPa": 17.0, "kinetic_energy_and_motion": "H 98%; stretches Re–H antisymmetrically"}, {"frequency_cm-1": 1895, "symmetry": "B1g", "allowed_in": "Raman", "gruneisen_parameter": 0.21, "slope_cm-1_per_GPa": 17.0, "kinetic_energy_and_motion": "H 98%; stretches Re–H antisymmetrically"}, {"frequency_cm-1": 1897, "symmetry": "B3u", "allowed_in": "infrared", "gruneisen_parameter": 0.22, "slope_cm-1_per_GPa": 17.7, "kinetic_energy_and_motion": "H 98%; stretches Re–H antisymmetrically"}, {"frequency_cm-1": 1902, "symmetry": "B1u", "allowed_in": "infrared", "gruneisen_parameter": 0.2, "slope_cm-1_per_GPa": 16.1, "kinetic_energy_and_motion": "H 99%; stretches Re–H antisymmetrically"}, {"frequency_cm-1": 1906, "symmetry": "Ag", "allowed_in": "Raman", "gruneisen_parameter": 0.18, "slope_cm-1_per_GPa": 14.9, "kinetic_energy_and_motion": "H 98%; stretches Re–H antisymmetrically"}, {"frequency_cm-1": 1910, "symmetry": "B1u", "allowed_in": "infrared", "gruneisen_parameter": 0.2, "slope_cm-1_per_GPa": 16.0, "kinetic_energy_and_motion": "H 98%; stretches Re–H antisymmetrically"}, {"frequency_cm-1": 1923, "symmetry": "B2g", "allowed_in": "Raman", "gruneisen_parameter": 0.2, "slope_cm-1_per_GPa": 16.5, "kinetic_energy_and_motion": "H 99%; stretches Re–H antisymmetrically"}, {"frequency_cm-1": 1923, "symmetry": "Ag", "allowed_in": "Raman", "gruneisen_parameter": 0.23, "slope_cm-1_per_GPa": 18.6, "kinetic_energy_and_motion": "H 98%; stretches Re–H antisymmetrically"}, {"frequency_cm-1": 1936, "symmetry": "B3u", "allowed_in": "infrared", "gruneisen_parameter": 0.19, "slope_cm-1_per_GPa": 16.1, "kinetic_energy_and_motion": "H 99%; stretches Re–H antisymmetrically"}, {"frequency_cm-1": 1945, "symmetry": "B2g", "allowed_in": "Raman", "gruneisen_parameter": 0.21, "slope_cm-1_per_GPa": 17.6, "kinetic_energy_and_motion": "H 99%; stretches Re–H antisymmetrically"}, {"frequency_cm-1": 1947, "symmetry": "B2u", "allowed_in": "infrared", "gruneisen_parameter": 0.21, "slope_cm-1_per_GPa": 17.2, "kinetic_energy_and_motion": "H 100%; stretches Re–H antisymmetrically"}, {"frequency_cm-1": 1950, "symmetry": "Au", "allowed_in": "neither Raman nor infrared", "gruneisen_parameter": 0.19, "slope_cm-1_per_GPa": 16.1, "kinetic_energy_and_motion": "H 100%; stretches Re–H antisymmetrically"}, {"frequency_cm-1": 1957, "symmetry": "B1g", "allowed_in": "Raman", "gruneisen_parameter": 0.2, "slope_cm-1_per_GPa": 16.3, "kinetic_energy_and_motion": "H 100%; stretches Re–H antisymmetrically"}, {"frequency_cm-1": 1958, "symmetry": "Au", "allowed_in": "neither Raman nor infrared", "gruneisen_parameter": 0.2, "slope_cm-1_per_GPa": 16.9, "kinetic_energy_and_motion": "H 100%; stretches Re–H antisymmetrically"}, {"frequency_cm-1": 1960, "symmetry": "B3g", "allowed_in": "Raman", "gruneisen_parameter": 0.22, "slope_cm-1_per_GPa": 18.2, "kinetic_energy_and_motion": "H 100%; stretches Re–H antisymmetrically"}, {"frequency_cm-1": 1961, "symmetry": "B2u", "allowed_in": "infrared", "gruneisen_parameter": 0.19, "slope_cm-1_per_GPa": 16.1, "kinetic_energy_and_motion": "H 100%; stretches Re–H antisymmetrically"}, {"frequency_cm-1": 1961, "symmetry": "B1g", "allowed_in": "Raman", "gruneisen_parameter": 0.22, "slope_cm-1_per_GPa": 18.4, "kinetic_energy_and_motion": "H 100%; stretches Re–H antisymmetrically"}, {"frequency_cm-1": 1963, "symmetry": "B3g", "allowed_in": "Raman", "gruneisen_parameter": 0.2, "slope_cm-1_per_GPa": 16.5, "kinetic_energy_and_motion": "H 100%; stretches Re–H antisymmetrically"}, {"frequency_cm-1": 1973, "symmetry": "Ag", "allowed_in": "Raman", "gruneisen_parameter": 0.14, "slope_cm-1_per_GPa": 11.5, "kinetic_energy_and_motion": "H 100%; stretches Re–H antisymmetrically"}, {"frequency_cm-1": 1974, "symmetry": "B2g", "allowed_in": "Raman", "gruneisen_parameter": 0.13, "slope_cm-1_per_GPa": 10.9, "kinetic_energy_and_motion": "H 100%; stretches Re–H antisymmetrically"}, {"frequency_cm-1": 1979, "symmetry": "B1u", "allowed_in": "infrared", "gruneisen_parameter": 0.15, "slope_cm-1_per_GPa": 12.3, "kinetic_energy_and_motion": "H 100%; stretches Re–H antisymmetrically"}, {"frequency_cm-1": 1984, "symmetry": "B3u", "allowed_in": "infrared", "gruneisen_parameter": 0.13, "slope_cm-1_per_GPa": 11.1, "kinetic_energy_and_motion": "H 100%; stretches Re–H antisymmetrically"}, {"frequency_cm-1": 2018, "symmetry": "B2g", "allowed_in": "Raman", "gruneisen_parameter": 0.13, "slope_cm-1_per_GPa": 11.2, "kinetic_energy_and_motion": "H 100%; stretches Re–H antisymmetrically"}, {"frequency_cm-1": 2022, "symmetry": "B1u", "allowed_in": "infrared", "gruneisen_parameter": 0.13, "slope_cm-1_per_GPa": 11.3, "kinetic_energy_and_motion": "H 100%; stretches Re–H antisymmetrically"}, {"frequency_cm-1": 2027, "symmetry": "B3u", "allowed_in": "infrared", "gruneisen_parameter": 0.13, "slope_cm-1_per_GPa": 11.6, "kinetic_energy_and_motion": "H 100%; stretches Re–H"}, {"frequency_cm-1": 2031, "symmetry": "Ag", "allowed_in": "Raman", "gruneisen_parameter": 0.14, "slope_cm-1_per_GPa": 11.8, "kinetic_energy_and_motion": "H 100%; stretches Re–H"}, {"frequency_cm-1": 2054, "symmetry": "B3u", "allowed_in": "infrared", "gruneisen_parameter": 0.12, "slope_cm-1_per_GPa": 10.9, "kinetic_energy_and_motion": "H 99%; stretches Re–H antisymmetrically"}, {"frequency_cm-1": 2055, "symmetry": "Ag", "allowed_in": "Raman", "gruneisen_parameter": 0.13, "slope_cm-1_per_GPa": 11.1, "kinetic_energy_and_motion": "H 99%; stretches Re–H antisymmetrically"}, {"frequency_cm-1": 2070, "symmetry": "B2g", "allowed_in": "Raman", "gruneisen_parameter": 0.12, "slope_cm-1_per_GPa": 10.7, "kinetic_energy_and_motion": "H 99%; stretches Re–H antisymmetrically"}, {"frequency_cm-1": 2070, "symmetry": "B1u", "allowed_in": "infrared", "gruneisen_parameter": 0.12, "slope_cm-1_per_GPa": 10.6, "kinetic_energy_and_motion": "H 99%; stretches Re–H antisymmetrically"}, {"frequency_cm-1": 2090, "symmetry": "B1u", "allowed_in": "infrared", "gruneisen_parameter": 0.12, "slope_cm-1_per_GPa": 10.6, "kinetic_energy_and_motion": "H 100%; stretches Re–H"}, {"frequency_cm-1": 2091, "symmetry": "B2g", "allowed_in": "Raman", "gruneisen_parameter": 0.12, "slope_cm-1_per_GPa": 10.6, "kinetic_energy_and_motion": "H 100%; stretches Re–H"}, {"frequency_cm-1": 2094, "symmetry": "B3u", "allowed_in": "infrared", "gruneisen_parameter": 0.11, "slope_cm-1_per_GPa": 10.1, "kinetic_energy_and_motion": "H 100%; stretches Re–H"}, {"frequency_cm-1": 2095, "symmetry": "Ag", "allowed_in": "Raman", "gruneisen_parameter": 0.12, "slope_cm-1_per_GPa": 10.3, "kinetic_energy_and_motion": "H 100%; stretches Re–H"}], "bulk_modulus_GPa": 23, "percent_change_of_axes_for_1_percent_of_volume": {"a": 0.31, "b": 0.35, "c": 0.34}}, "ground_state": {"method": "r²SCAN", "program": "dft", "energy_above_hull_meV_per_atom": 0, "magnetic_order": "none"}, "notes_on_the_results": {"notes": ["A separate calculation of its harmonic spectrum, by frozen waves, found no imaginary mode at its own wavevectors."]}, "run_times": {"this_property": ["r²SCAN relaxation in a fixed cell, 6 runs (48 atoms, 90 k-points): from 15 s (1 step) to 36 s (6 steps) on 16 vCPUs (AMD EPYC), summing to 2.4 min.", "r²SCAN DFPT Γ-point phonons with their ground state, 3 runs (48 atoms, 24 k-points): 43 s to 2.0 min each on 16 vCPUs, summing to 4.4 min.", "Together these used 1.8 vCPU-hours."]}}